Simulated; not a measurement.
{"formula": "C18H28Cl4N4O10S2Zn", "space_group": "P-1", "property": "relaxed structure and formation energy", "method": {"name": "r²SCAN+rVV10", "program": "dft", "known_error": "On molecular and organic crystals with hydrogen in our tests, none with a Hubbard U, it put 14 formation energies 0.1 eV per atom below their measured enthalpies, and made volumes 5% too small, on average. Its competing phases and elements may have used any of our builds. Put on one zero, their energies agreed within 0.13 meV per atom in nine of ten, but about one magnetic run in fifty ended in another state."}, "notes": ["The hull is built from a list of measured and predicted phases of these elements, in the same method. Most of those were relaxed by a learned potential and then loosely by DFT, which in a few left the potential's cell as it was.", "The formation energy leaves out zero-point energy, which matters with so much hydrogen.", "An organic compound can lie far above the hull and still keep, since its bonds change only over high barriers.", "The groups are judged by their atoms' distances, and leave out bonds to metals.", "A label such as N1 counts that element's sites, in the structure's order.", "Our list of phases has no other structure of this formula, so none was compared.", "The gap in r²SCAN+rVV10 is typically 20 to 30% too narrow, by our tests."], "structure": {"cell": {"a": 7.912, "b": 9.174, "c": 9.801, "alpha": 88.05, "beta": 96.67, "gamma": 108.41}, "sites": [["N", "2i", 0.3102, 0.2811, 0.7056], ["N", "2i", 0.3164, 0.7156, 1.0015], ["H", "2i", 0.1065, 0.7215, 0.1026], ["H", "2i", 0.1219, 0.3961, 0.7188], ["H", "2i", 0.2136, 0.4138, 0.5589], ["H", "2i", 0.1813, 0.517, 0.103], ["H", "2i", 0.3461, 0.5165, 0.7039], ["H", "2i", 0.303, 0.0822, 0.8083], ["H", "2i", 0.2474, 0.4847, 0.943], ["H", "2i", 0.4096, 0.5398, 0.089], ["H", "2i", 0.4353, 0.2835, 0.529], ["H", "2i", 0.4445, 0.2619, 0.0809], ["H", "2i", 0.4949, 0.9073, 0.9177], ["H", "2i", 0.4207, 0.6191, 0.3279], ["H", "2i", 0.499, 0.1759, 0.6687], ["H", "2i", 0.3768, 0.7571, 0.7988], ["Zn", "1a", 0, 0, 0], ["C", "2i", 0.0513, 0.1168, 0.3992], ["C", "2i", 0.0874, 0.8894, 0.5219], ["C", "2i", 0.1404, 0.0073, 0.4255], ["C", "2i", 0.2063, 0.787, 0.0363], ["C", "2i", 0.2426, 0.4094, 0.6704], ["C", "2i", 0.2368, 0.171, 0.7919], ["C", "2i", 0.2872, 0.5553, 0.036], ["C", "2i", 0.4657, 0.2799, 0.6403], ["C", "2i", 0.4432, 0.7836, 0.9033], ["O", "2i", -0.0121, 0.3344, 0.235], ["O", "2i", 0.1039, 0.1646, 0.8518], ["O", "2i", 0.1385, 0.1702, 0.1485], ["O", "2i", 0.2144, 0.9203, 0.9991], ["O", "2i", 0.2967, 0.3578, 0.3249], ["S", "2i", 0.1232, 0.2593, 0.2655], ["Cl", "2i", 0.1939, 0.7515, 0.5321], ["Cl", "2i", 0.3239, 0.0174, 0.3433]], "relaxed_in": "r²SCAN+rVV10", "before_relaxation": {"source": "a measured one from the Crystallography Open Database", "space_group": "P-1", "cell": {"a": 8.315, "b": 9.052, "c": 9.896, "alpha": 90.44, "beta": 91.41, "gamma": 106.72}, "sites": [["N", "2i", 0.2881, 0.2872, 0.6991], ["N", "2i", 0.3134, 0.7139, 0.9896], ["H", "2i", 0.098, 0.716, 0.063], ["H", "2i", 0.106, 0.381, 0.709], ["H", "2i", 0.199, 0.413, 0.57], ["H", "2i", 0.203, 0.529, 0.078], ["H", "2i", 0.285, 0.507, 0.693], ["H", "2i", 0.289, 0.101, 0.8], ["H", "2i", 0.292, 0.487, 0.959], ["H", "2i", 0.405, 0.559, 0.087], ["H", "2i", 0.424, 0.286, 0.53], ["H", "2i", 0.459, 0.217, 0.047], ["H", "2i", 0.466, 0.886, 0.876], ["H", "2i", 0.467, 0.6, 0.343], ["H", "2i", 0.471, 0.208, 0.657], ["H", "2i", 0.483, 0.716, 0.847], ["Zn", "1a", 0, 0, 0], ["C", "2i", 0.0495, 0.1112, 0.3951], ["C", "2i", 0.0915, 0.8967, 0.5276], ["C", "2i", 0.1395, 0.0056, 0.4259], ["C", "2i", 0.1975, 0.7825, 0.0162], ["C", "2i", 0.2068, 0.4059, 0.666], ["C", "2i", 0.226, 0.1775, 0.7861], ["C", "2i", 0.2982, 0.5585, 0.0365], ["C", "2i", 0.4433, 0.2949, 0.6287], ["C", "2i", 0.4527, 0.7869, 0.905], ["O", "2i", 0.0056, 0.3369, 0.2412], ["O", "2i", 0.0962, 0.164, 0.8496], ["O", "2i", 0.1417, 0.1602, 0.1452], ["O", "2i", 0.2021, 0.9141, 0.9788], ["O", "2i", 0.2875, 0.3428, 0.3168], ["S", "2i", 0.126, 0.2525, 0.2634], ["Cl", "2i", 0.213, 0.7726, 0.5516], ["Cl", "2i", 0.3168, 0.0081, 0.3378]]}}, "values": {"formation_energy_eV_per_atom": -0.417, "energy_above_hull_meV_per_atom": 275, "cohesive_energy_eV_per_atom": 4.37, "band_gap_eV": 3.63, "gap_is_direct": true, "least_direct_gap_eV": 3.63, "density_g_per_cm3": 1.81, "volume_Å3_per_atom": 10.01, "magnetic_order": "none", "covalent_groups_of_non_metals_per_formula_unit": {"C3H7NO": 4, "C6Cl4O6S2": 1}, "dimensions_of_bonding": 1, "is_polar": false, "nearest_neighbours_Å": {"H–C": 1.09, "C–O": 1.25, "N–C": 1.32, "C–C": 1.4, "O–S": 1.44, "C–Cl": 1.72, "Zn–O": 2.05}, "neighbours": {"N1 and N2": "3 C at 1.32 to 1.46 Å", "H1, H2, H3, H4, H5, H6, H7, H8, H9, H10, H11, H12, H13 and H14": "1 C at 1.09 to 1.10 Å", "Zn": "6 O (2 at 2.05, 2 at 2.10 and 2 at 2.11 Å) [ZnO₆ octahedron, angles 87 to 93°]", "C1": "2 C at 1.40 Å (118° apart) and 1 S at 1.83 Å", "C2 and C3": "2 C at 1.40 to 1.41 Å (120 to 122° apart) and 1 Cl at 1.72 Å", "C4 and C6": "1 H at 1.09 to 1.10 Å, 1 O at 1.25 Å and 1 N at 1.32 to 1.33 Å (O–C–N 123 to 125°)", "C5, C7, C8 and C9": "3 H at 1.09 Å and 1 N at 1.45 to 1.46 Å", "O1 and O5": "1 S at 1.44 to 1.45 Å", "O2 and O4": "1 C at 1.25 Å and 1 Zn at 2.05 to 2.10 Å (C–O–Zn 122 to 125°)", "O3": "1 S at 1.47 Å and 1 Zn at 2.11 Å (S–O–Zn 146°)", "S": "3 O (1 at 1.44, 1 at 1.45 and 1 at 1.47 Å) and 1 C at 1.83 Å", "Cl1 and Cl2": "1 C at 1.72 Å"}, "lowest_mixture_of_other_formulas": [{"formula": "NH4Cl", "space_group": "P-43m", "share_of_atoms": 0.358, "formation_energy_eV_per_atom": -0.706, "structure_is_from": "the Materials Project"}, {"formula": "H2O", "space_group": "R-3", "share_of_atoms": 0.269, "formation_energy_eV_per_atom": -1.067, "structure_is_from": "the Materials Project"}, {"formula": "C", "share_of_atoms": 0.239}, {"formula": "CO2", "space_group": "Pa-3", "share_of_atoms": 0.09, "formation_energy_eV_per_atom": -1.384, "structure_is_from": "the Materials Project"}, {"formula": "ZnS", "space_group": "F-43m", "share_of_atoms": 0.03, "formation_energy_eV_per_atom": -0.973, "structure_is_from": "the Materials Project"}, {"formula": "S", "share_of_atoms": 0.015}], "energy_above_that_mixture_meV_per_atom": 275}, "measured": ["The calculation began from the structure of COD 7015127 (Muesmann et al., Dalton transactions, 2011, doi:10.1039/c0dt01223h)."], "notes_on_the_results": {"notes": ["DFT reaches this structure both by itself and after a learned potential has taken the relaxation's first steps. No distortion of lower symmetry was looked for, except any that an order of spins or orbitals brings, so the crystal may be unstable against one.", "Its volume ends 6% smaller than in the measured structure from which it began. The calculation leaves out thermal and zero-point expansion.", "Through its 6 O, Zn shares corners with 2 S. Through its 3 O, S shares a corner with 1 Zn. That count leaves out N, C and Cl.", "The strongest bonds, judged by their lengths, form chains, and the shortest contact between those is H–O at 2.29 Å. Between atoms other than H it is C–O at 3.25 Å.", "The formation energy is relative to N₂ molecules, H₂ molecules, hcp Zn, graphite, O₂ molecules, orthorhombic S₈ and Cl₂ molecules.", "No moments survive from a start with parallel spins.", "The band gap is direct, at the zone-boundary point k = (−0.5, 0.5, 0.5). The valence bands are as high at the zone-boundary point k = (0.5, −0.5, 0), to within 0.01 eV. Here k is in the reciprocal axes of the conventional cell."]}, "run_times": {"relaxation_and_ground_state": ["The learned potential PET-MAD, first guess at the structure, which DFT may not use (67 atoms): 39 s on 4 vCPUs (Intel Xeon).", "r²SCAN+rVV10 single point, 2 runs (67 atoms, 18 k-points, spin-polarised): 22 s each on 16 vCPUs (AMD EPYC).", "r²SCAN+rVV10 relaxation, 5 runs (67 atoms): from 13 s (12 k-points, 2 steps) to 1.9 min (18 k-points, 27 steps) on 16 vCPUs (AMD EPYC), summing to 3.6 min.", "r²SCAN+rVV10 single point with band energies, 2 runs (67 atoms, 18 k-points): 19 s (bands at 45 k-points) and 32 s (bands at 96 k-points) on 16 vCPUs (AMD EPYC).", "Together these used 86 vCPU-minutes."]}}